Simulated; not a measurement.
{"formula": "C24H26Cr", "space_group": "P-1", "property": "band gap", "method": {"name": "HSE06, without phonons or spin–orbit coupling", "program": "dft", "known_error": "In our tests on 44 magnetic insulators of 3d metals, HSE06 missed the measured gap, mostly an edge of absorption, by 0.7 eV on average, and was usually too wide."}, "notes": ["Whether the gap is direct is judged in the zone of the magnetic cell, which is twice as large as the crystal's primitive cell and folds its bands.", "HSE06 can open a false gap in a magnetic chalcogenide, pnictide or intermetallic compound of V, Cr, Fe, Co or Ni that is really a metal, or make a real gap far too wide: in one of our tests three times the measured one.", "The remaining notes are on the crystal's structure and ground state.", "r²SCAN+rVV10 can choose the wrong magnetic order, or give one to a crystal that really has none."], "structure": {"cell": {"a": 7.25, "b": 8.342, "c": 8.544, "alpha": 70.46, "beta": 75.21, "gamma": 71.9}, "sites": [["Cr", "1a", 0, 0, 0], ["C", "2i", 0.1692, 0.1329, 0.2448], ["C", "2i", 0.1777, 0.3547, 0.8446], ["C", "2i", 0.1886, 0.4171, 0.671], ["C", "2i", 0.219, 0.0674, 0.0928], ["C", "2i", 0.2258, 0.1725, 0.9198], ["C", "2i", 0.2443, 0.3016, 0.5699], ["C", "2i", 0.2872, 0.8877, 0.0933], ["C", "2i", 0.2853, 0.0537, 0.8156], ["C", "2i", 0.3069, 0.7371, 0.249], ["C", "2i", 0.2921, 0.1209, 0.6403], ["C", "2i", 0.3166, 0.8768, 0.9254], ["C", "2i", 0.3834, 0.7134, 0.8696], ["H", "2i", 0.0714, 0.0637, 0.3469], ["H", "2i", 0.097, 0.2729, 0.2159], ["H", "2i", 0.135, 0.4452, 0.9212], ["H", "2i", 0.1546, 0.5574, 0.6115], ["H", "2i", 0.1635, 0.7285, 0.3283], ["H", "2i", 0.3752, 0.6127, 0.2183], ["H", "2i", 0.2499, 0.3552, 0.4348], ["H", "2i", 0.3023, 0.1131, 0.2941], ["H", "2i", 0.3173, 0.6094, 0.9587], ["H", "2i", 0.3333, 0.0322, 0.562], ["H", "2i", 0.3452, 0.7368, 0.7467], ["H", "2i", 0.3991, 0.7516, 0.3242], ["H", "2i", 0.4566, 0.338, 0.1419]], "relaxed_in": "r²SCAN+rVV10", "starting_structure": "a measured one from the Crystallography Open Database"}, "values": {"band_gap_eV": 2.04, "gap_type": "indirect", "least_direct_gap_eV": 2.07}, "ground_state": {"method": "r²SCAN+rVV10", "program": "dft", "energy_above_hull_meV_per_atom": 122, "band_gap_eV": 1.01, "magnetic_order": "antiferromagnetic"}, "notes_on_the_results": {"notes": ["HSE06's result is from a start with the d or f orbitals filled another way.", "From the usual start a spin shrank or turned over, and the run ended 11 meV per atom higher, with no atom moved.", "The remaining notes are on the crystal's structure and ground state.", "The spins lie 7.3 Å or more apart and hardly couple, so they would be paramagnetic at all but the lowest temperatures."]}, "run_times": {"this_property": ["HSE06 single point with band energies, 2 runs (102 atoms, 6 k-points, bands at 7 k-points, spin-polarised): 51 s each on 32 vCPUs (AMD EPYC).", "PBEsol+U single point, 2 runs (102 atoms, 4 k-points, spin-polarised): 7 to 9 s each on 16 vCPUs (Intel Xeon).", "PBEsol+U search for the lowest filling of the orbitals (102 atoms, 4 k-points, spin-polarised, light settings): 11 s on 16 vCPUs (Intel Xeon).", "Together these used 62 vCPU-minutes."]}}